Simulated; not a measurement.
{"formula": "Li2Mg3Si2", "space_group": "R3m", "property": "orbital make-up of the electronic states", "method": {"name": "r²SCAN, with Löwdin's projections of the states", "program": "our DFT code", "known_error": "In our tests on 61 crystals, our DFT code and VASP agreed within 0.05 eV on a centre and 1 point on a share nine times in ten, but another choice of orbitals often changes a share by 10 to 60% of itself, and typically moves a centre by 0.1 eV, or by 0.3 for an early metal's d and 0.7 for a metal's p."}, "notes": ["Our DFT code projects the states on free atoms' orbitals, made orthogonal by Löwdin's method, and our own script averages over energy, so counts and shares are approximate.", "A shell's centre is the mean energy of the middle 80% of its filled states, over all its element's atoms, and its marks are the means around their 10% and 90% points. Its count includes its share of the bonds, so a formally empty shell has one too.", "Energies are from the valence-band top, and states are counted down to −17 eV. A shell may have gaps between its marks, so its centre is a mean and needn't be a level. Weight in a distant band can pull a mark far out, and the centre too.", "The shares of the highest filled and the lowest empty state are means over any states that are degenerate with them. Those within 0.3 eV can differ, since a flatter band nearby can outweigh that state."], "caution": "Some of these results are doubtful; see the notes after them.", "structure": {"cell": {"a": 4.482, "c": 22.063}, "sites": [["Li", "3a", 0, 0, 0], ["Li", "3a", 0, 0, 0.3773], ["Mg", "3a", 0, 0, 0.1201], ["Mg", "3a", 0, 0, 0.6167], ["Mg", "3a", 0, 0, 0.8628], ["Si", "3a", 0, 0, 0.2456], ["Si", "3a", 0, 0, 0.7399]], "relaxed_in": "r²SCAN", "starting_structure": "a calculated one from the Materials Project"}, "values": {"filled_shells": {"Si 3p": {"electrons_per_atom": 4.5, "centre_eV": -2.31, "lower_mark_eV": -4.3, "upper_mark_eV": -0.8}}, "shares_within_0.3_eV_of_the_valence_band_top_percent": {"Si 3p": 92, "the rest": 8}, "shares_within_0.3_eV_of_the_conduction_band_bottom_percent": {"Si 3p": 3, "the rest": 97}, "shares_of_the_highest_filled_state_percent": {"Si 3p": 94, "the rest": 6}, "shares_of_the_lowest_empty_state_percent": {"Si 3p": 1, "the rest": 99}}, "ground_state": {"method": "r²SCAN", "program": "our DFT code", "energy_above_hull_meV_per_atom": 11, "magnetic_order": "none"}, "notes_on_the_results": {"notes": ["The rest of the states lies in shells that aren't named, such as most elements' outer s, or in no orbital, as between the atoms. At the conduction-band bottom it is so large that the named shells are a poor description. Most metals' empty p shells aren't projected on, so their neighbours' counts and shares take in part of that weight.", "The remaining notes are on the crystal's structure and ground state.", "In r²SCAN, a gap as narrow as this crystal's is often half the real one, or less."]}, "run_times": {"this_property": ["Our DFT code, r²SCAN single point with density of states (7 atoms, 8×8×8 k-mesh, 15×15×15 k-mesh for the density of states): 13 s on 16 vCPUs (Intel Xeon)."]}}